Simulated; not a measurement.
{"title": "AsH₃(g) → AsH₂* + H*, at an adatom and the nearest rest atom (bare Al and bare N) on AlN(000-1)-2×2 with Al adatoms", "sort": "dissociative adsorption", "process": "epitaxy on AlN from the vapour, or its doping, pretreatment or contamination", "equation": "AsH₃(g) → AsH₂* + H*", "surface": "AlN(000-1)-2×2 with Al adatoms: the face that ends in N, with one adatom over a hollow and one rest atom in each 2×2 unit. It is clean. The site is an adatom and the nearest rest atom (Al and N), which are bare. In the equation, * marks a group on the surface.", "molecules": ["arsine"], "series": [{"series": "dissociative adsorption, as the reaction changes (crystal: AlN; face: (000-1)-2×2 with metal adatoms; cover of the other sites: none; at an adatom and the nearest rest atom (bare Al and bare N))", "what_changes": "the reaction", "here": "AsH₃(g) → AsH₂* + H*"}, {"series": "dissociative adsorption, as the crystal changes (reaction: AsH₃(g) → AsH₂* + H*; face: (000-1)-2×2 with metal adatoms; cover of the other sites: none; site: an adatom and the nearest rest atom)", "what_changes": "the crystal", "here": "AlN, at an adatom and the nearest rest atom (bare Al and bare N)"}, {"series": "dissociative adsorption, as the face changes (reaction: AsH₃(g) → AsH₂* + H*; crystal: AlN; cover of the other sites: none)", "what_changes": "the face", "here": "(000-1)-2×2 with metal adatoms, at an adatom and the nearest rest atom (bare Al and bare N)"}], "method": {"slab": "The slab has 8 atomic layers, and was built at the bulk's r²SCAN+rVV10 lattice constants. Its lowest two layers are held, as is the underside's ending of H on three dangling bonds in four and NH₃ on the fourth. The top's reconstruction and cover were chosen, and weren't tested against others. For this record DFT relaxed all but the 45 held atoms of the slab's 120 (Al₅₁N₅₁H₁₈), in a periodic cell of 10.75 by 10.75 Å at 120° (1.00 nm²) that is 27.5 Å high.", "dft": "Plane-wave PAW DFT in our DFT code, with a cutoff of 510 eV (around which the plane waves fade out), a 2×2 mesh of k-points shifted from Γ by 0.5 and 0.5 of a step, Gaussian smearing of 0.02 eV and a dipole correction. Each gas is one molecule in a box, at the same cutoff. Structures were converged on r²SCAN+rVV10's own forces, to 0.03 eV/Å unless a doubt says otherwise, by our optimiser, in which a learned potential only chooses the next point. Each energy is then a single point with a search for lower electronic states, magnetic ones included. The values in HSE06-D3(BJ), rev-vdW-DF2, RPBE and ωB97M-V are such single points on r²SCAN+rVV10's structures, and not those methods' own minima or saddles. RPBE has no dispersion term, so can put a state that dispersion binds, as it does a large adsorbed molecule, far too high.", "search": "Paths were searched with the potential PET-MAD (PET-MAD-S 1.6, learned from r²SCAN without spin), with D3(BJ) added. From 2 choices of reacting atoms it relaxed 97 poses with the bonds half made, tried to climb from 5 of them to saddles, and drove the bonds from 10 other starts, and found 7 paths, repeats included. The choices were of these sorts: AsH₂ goes to the Al adatom and H to the N rest atom; AsH₂ goes to the N rest atom and H to the Al adatom. One of the lowest paths was then tried in DFT. A lower path, or another reaction altogether, may exist. Any barrier between the gas and the path's start wasn't searched for in DFT.", "zero_point_terms": "They are harmonic, from the vibrations of 12 atoms at and around the reacting bonds, with all the others held. Each is for r²SCAN+rVV10's own states, and needn't suit a method whose value is between others."}, "known_errors": ["This sort of step missed our check against measurements. Against 3 measured activation energies of hydrides' and HCl's sticking on Si(001) and Ge(001), with zero-point terms added and the lowest of our mechanisms for each, r²SCAN+rVV10 was off by 0.33 eV on average (98% of their mean size), and too low in each. On the same structures the error was 0.26 eV (77%) in HSE06-D3(BJ), 0.21 eV (62%) in rev-vdW-DF2, 0.19 eV (57%) in RPBE. An apparent activation energy of sticking is only a rough measure of the saddle's energy from the gas.", "In 94 random steps of this kind, a second search with two to four times the tries found a path more than 0.1 eV lower, or one with no barrier, in 6, where barriers averaged 1.0 eV. Six slower ones hadn't ended, and neither search can find a mechanism that wasn't among its routes.", "On our structures, mostly of non-metals, VASP's single points repeated 133 of r²SCAN+rVV10's barriers to 0.008 eV on average (1% of their mean size), and 159 reaction energies to 0.012 eV (1%). A finer k-mesh moved such values by under 0.01 eV on average (under 1%), and by 0.17 eV at most.", "Energies are electronic ones, extrapolated to no smearing, with no zero-point, thermal or entropy terms and no spin–orbit coupling. They hold for this slab and coverage, and the slab's size wasn't varied for this case."], "reacting_bonds": {"site_and_mechanism": "AsH₂ goes to the Al adatom and H to the N rest atom", "bonds_to_form": ["As121–Al119", "H122–N4"], "bonds_to_break": ["As121–H122"]}, "outcome": "No barrier was found along this path. DFT followed it downhill to the reacted state. It starts 0.27 eV below the reactants apart, with the gas's nearest atom 3.4 Å from one of the surface's. The gas can also stay whole, as the adsorbed complex, and the barrier from that is unknown.", "values": [{"quantity": "barrier from the path's start to its end", "definition": "No saddle was found, in r²SCAN+rVV10. The other methods didn't test that.", "eV": {"r²SCAN+rVV10": 0.0}}, {"quantity": "adsorption energy", "definition": "The energy of the adsorbed complex less that of the reactants apart. It's negative where the gas binds, before it reacts. Only places near the reacting sites were searched.", "eV": {"r²SCAN+rVV10": -0.93, "HSE06-D3(BJ)": -1.07, "rev-vdW-DF2": -0.77, "RPBE": -0.53, "ωB97M-V": -0.9}, "agreement": "The slab's 4 methods with dispersion agree on the sign, and span 0.30 eV, or 32% of r²SCAN+rVV10's value. RPBE, without dispersion, has the same sign as r²SCAN+rVV10.", "zero_point_term_to_add_eV": {"r²SCAN+rVV10": 0.06}}, {"quantity": "reaction energy", "definition": "The energy of the path's end less that of the reactants apart. It's negative where the step releases energy. The product is the minimum in which this path ends, and may not be the lowest.", "eV": {"r²SCAN+rVV10": -3.14, "HSE06-D3(BJ)": -3.39, "rev-vdW-DF2": -2.92, "RPBE": -2.74, "ωB97M-V": -3.23}, "agreement": "The slab's 4 methods with dispersion agree on the sign, and span 0.47 eV, or 15% of r²SCAN+rVV10's value. RPBE, without dispersion, has the same sign as r²SCAN+rVV10.", "zero_point_term_to_add_eV": {"r²SCAN+rVV10": 0.13}}], "states": {"about": "All of these are r²SCAN+rVV10's, unless a key names another method. An atom's number is its place in the cell, and a bonded neighbour is any atom within about 1.3 times the sum of the covalent radii, which at a saddle can be a mere contact. Energies count from the surface before the step, with any arriving gas far away. Stiff vibrations are the harmonic ones above 1300 cm⁻¹, of the atoms around the reacting bonds alone. A slab's gap and edges are those of the whole thin slab at its k-points, surface states and underside included, so they aren't the material's own. Those points omit Γ, so they can overstate even the slab's gap, and serve only to compare states. Where a molecule has no bound empty level, its LUMO is a state of its box. The dipole is the whole cell's, and is positive where its positive end is on top.", "in_order": [{"state": "the surface before the step", "is": "a minimum", "bonded_neighbours_Å": {"N4": "Al16 1.78, Al18 1.78, Al13 1.78", "Al119": "N10 1.86, N5 1.86, N8 1.86"}, "bader_charges_e": {"N4": -2.45, "Al119": 2.3}, "gap_eV": {"r²SCAN+rVV10": 1.77, "HSE06-D3(BJ)": 2.37}, "band_edges_from_the_vacuum_eV": {"r²SCAN+rVV10": {"highest_filled": -4.38, "lowest_empty": -2.61}, "HSE06-D3(BJ)": {"highest_filled": -4.71, "lowest_empty": -2.34}}, "dipole_e_Å": 0.97}, {"state": "the arriving gas", "is": "a molecule of AsH₃", "lengths_Å": {"As121–H122": 1.52}, "stiff_vibrations_per_cm": [2189, 2204, 2204], "bonded_neighbours_Å": {"As121": "H124 1.52, H123 1.52, H122 1.52", "H122": "As121 1.52"}, "bader_charges_e": {"As121": 0.75, "H122": -0.25}, "homo_lumo_gap_eV": {"r²SCAN+rVV10": 6.79, "HSE06-D3(BJ)": 6.85}}, {"state": "the adsorbed complex", "is": "a minimum off the path, the lowest that was found with the gas whole, which may lie at another site", "energy_eV": -0.93, "lengths_Å": {"As121–H122": 1.5, "As121–Al118": 2.53, "As121–N2": 3.53}, "stiff_vibrations_per_cm": [2242, 2281, 2294], "bonded_neighbours_Å": {"N2": "Al118 1.88, Al16 1.94, Al14 1.94, Al24 1.95", "Al118": "N3 1.87, N6 1.87, N2 1.88, As121 2.53", "As121": "H122 1.50, H124 1.50, H123 1.50, Al118 2.53", "H122": "As121 1.50"}, "bader_charges_e": {"N2": -2.46, "Al118": 2.42, "As121": 0.59, "H122": -0.19, "sum over the atoms from the gas": 0.0}, "gap_eV": {"r²SCAN+rVV10": 1.61, "HSE06-D3(BJ)": 2.2}, "dipole_e_Å": 1.55, "other_bonds_since_the_reactants": "Al118–As121 formed"}, {"state": "the path's start", "is": "no minimum, but the point from which DFT's free relaxation began, as the potential's search placed it", "energy_eV": -0.27, "lengths_Å": {"As121–Al119": 3.93, "H122–N4": 3.45, "As121–H122": 1.51}}, {"state": "the path's end", "is": "a minimum", "energy_eV": -3.14, "lengths_Å": {"As121–Al119": 2.43, "H122–N4": 1.02, "As121–H122": 4.23}, "stiff_vibrations_per_cm": [2162, 2174, 3447], "bonded_neighbours_Å": {"N4": "H122 1.02, Al16 1.86, Al13 1.86, Al18 1.89", "Al119": "N10 1.96, N8 1.99, N5 1.99, As121 2.43", "As121": "H123 1.52, H124 1.52, Al119 2.43", "H122": "N4 1.02"}, "bader_charges_e": {"N4": -2.06, "Al119": 2.35, "As121": -0.22, "H122": 0.37, "sum over the atoms from the gas": -0.36}, "gap_eV": {"r²SCAN+rVV10": 1.79, "HSE06-D3(BJ)": 2.47}, "dipole_e_Å": 0.42}]}, "structures": {"about": "Positions in Å of the reacting groups and the atoms that hold them, with the vacuum along +z. The slab is periodic in its plane, so two bonded atoms may be printed a cell apart. The minima and saddles are r²SCAN+rVV10's.", "the path's start": "N4 4.49 1.54 16.26; N5 1.86 3.20 16.44; N8 4.37 4.64 16.44; N10 1.87 6.08 16.45; Al13 3.65 0.09 15.68; Al16 6.17 1.54 15.68; Al18 3.65 3.00 15.68; Al119 2.70 4.63 17.27; As121 4.08 2.55 20.30; H122 4.72 1.33 19.69; H123 3.54 1.77 21.49; H124 5.34 2.92 21.07", "the path's end": "N4 4.47 1.57 16.26; N5 1.86 3.21 16.43; N8 4.36 4.65 16.43; N10 1.86 6.09 16.43; Al13 3.60 0.04 15.65; Al16 6.22 1.56 15.65; Al18 3.58 3.12 15.66; Al119 2.68 4.67 17.49; As121 2.80 4.45 19.91; H122 4.46 1.59 17.28; H123 1.33 4.81 20.03; H124 3.21 5.91 20.04"}, "run_times": ["relaxations with the learned potential PET-MAD and D3(BJ) (120 atoms): 26 s on 8 vCPUs (Intel Xeon).", "search for the step's paths with the learned potential PET-MAD and D3(BJ) (124 atoms): 1,800 s on 16 vCPUs (Intel Xeon).", "r²SCAN+rVV10 relaxation in our DFT code, with the learned potential PET-MAD choosing the steps, 3 runs (120 to 124 atoms): 33 to 331 s each on 16 vCPUs (AMD EPYC, Intel Xeon).", "r²SCAN+rVV10 single point in our DFT code, with a search for lower electronic states, 5 runs (120 to 124 atoms): 56 to 150 s each on 16 vCPUs (AMD EPYC, Intel Xeon).", "r²SCAN+rVV10 relaxation of a molecule in our DFT code, with the learned potential PET-MAD choosing the steps (4 atoms): 14 s on 8 vCPUs (AMD EPYC).", "r²SCAN+rVV10 single point of a molecule in our DFT code, with a search for lower electronic states (4 atoms): 15 s on 8 vCPUs (AMD EPYC).", "r²SCAN+rVV10 search for saddles and their ends in our DFT code, with the learned potential PET-MAD choosing the steps (124 atoms): 479 s on 16 vCPUs (Intel Xeon).", "rev-vdW-DF2 single point of a molecule in our DFT code, with a search for lower electronic states (4 atoms): 11 s on 8 vCPUs (AMD EPYC).", "RPBE single point of a molecule in our DFT code, with a search for lower electronic states (4 atoms): 7 s on 8 vCPUs (AMD EPYC).", "HSE06-D3(BJ) single point of a molecule in our DFT code, with a search for lower electronic states (4 atoms): 12 s on 8 vCPUs (AMD EPYC).", "ωB97M-V single point of a molecule in our DFT code, with a search for lower electronic states (4 atoms): 36 s on 8 vCPUs (AMD EPYC).", "rev-vdW-DF2 single point in our DFT code, with a search for lower electronic states (120 atoms): 41 s on 16 vCPUs (AMD EPYC).", "RPBE single point in our DFT code, with a search for lower electronic states (120 atoms): 44 s on 16 vCPUs (AMD EPYC).", "HSE06-D3(BJ) single point in our DFT code, with a search for lower electronic states (120 atoms): 15 s on one H200.", "ωB97M-V single point in our DFT code, with a search for lower electronic states (120 atoms): 41 s on one H200.", "rev-vdW-DF2 single points on 2 structures in our DFT code, with a search for lower electronic states (124 atoms): 272 s on 16 vCPUs (Intel Xeon).", "RPBE single points on 2 structures in our DFT code, with a search for lower electronic states (124 atoms): 325 s on 16 vCPUs (Intel Xeon).", "HSE06-D3(BJ) single points on 2 structures in our DFT code, with a search for lower electronic states (124 atoms): 36 s on one H100.", "ωB97M-V single points on 2 structures in our DFT code, with a search for lower electronic states (124 atoms): 78 s on one H100.", "r²SCAN+rVV10 force constants by finite differences in our DFT code, 3 runs (120 to 124 atoms): 282 to 810 s each on 16 vCPUs (AMD EPYC, Intel Xeon).", "r²SCAN+rVV10 force constants by finite differences in our DFT code (4 atoms): 38 s on 8 vCPUs (AMD EPYC)."]}